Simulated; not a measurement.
{"formula": "CsDyCdSe3", "space_group": "Cmcm", "property": "relaxed structure and ground state", "method": {"name": "r²SCAN+D3", "program": "our DFT code", "in_general": "The crystal is relaxed with density functional theory in our DFT code, a plane-wave PAW code, using r²SCAN+D3, with spin. That is r²SCAN, a meta-GGA functional, with the D3(BJ) correction for dispersion forces. DFT starts from a learned potential's guess (PET-MAD or PET-OMat) where that lies near the starting structure, and from the starting structure too where the guess goes far. A few collinear magnetic orders are tried wherever a moment survives, and the relaxation keeps the starting symmetry unless such an order lowers it. All this is at 0 K, for perfectly ordered crystals, without zero-point energy, spin–orbit coupling or a Hubbard U. D3 adds an attraction between pairs of atoms, whose strength goes by their elements and their numbers of neighbours. It is used with Becke–Johnson damping and without its three-body term. D4 has one, but its pair terms differ too, since they depend on charges and have other fitted numbers. In the binding between layers, chains or molecules, that difference outweighed the triples in about half of 38 crystals that we compared. For some elements the pairs' strength can change abruptly with the number of neighbours, which put steps of up to 75 meV per atom in the energies of their measured crystals as we scaled the cells. Such steps turned up with Cr, Mn, Fe, Co, Ni, Ge, Mo, Tc, Ru, Pd, In, Sn, W, Re, Tl and Pb, though seldom with some of them.", "caveats": ["Holding 4f in the core leaves false steps in formation energy. Beyond La's own error against measurement, our sesquioxides in plain r²SCAN are bound too weakly by 0.4 eV for each Pr, 0.25 for Nd and 0.1 for Sm, and too strongly by up to 0.1 for Tb to Er and 0.2 for Tm.", "The steps are smaller in alloys. The energy above competing phases mostly cancels these steps. A frozen 4f shell overstates the lanthanides' contraction. In our r²SCAN tests against measured cells, insulators' volumes were typically 2% too large with Pr or Nd and 1 to 2% too small with Dy to Tm, against 0.5% too large with Y, La or Lu.", "Our PAW files hold the 4f electrons of Dy in the core, as those of a trivalent ion, so its 4f moments and levels are left out unless a method treats that shell by name."]}, "notes": ["Dy is calculated as trivalent, with its 4f electrons held in the core, so their moment and levels are left out. Its PAW file is pslibrary's, regenerated by Quantum ESPRESSO 7.5's atomic code with an added f projector that was set by agreement with VASP.", "Holding 4f in the core leaves false steps in formation energy. Beyond La's own error against measurement, our sesquioxides in plain r²SCAN are bound too weakly by 0.4 eV for each Pr, 0.25 for Nd and 0.1 for Sm, and too strongly by up to 0.1 for Tb to Er and 0.2 for Tm. Gd's and Lu's, with 4f in the valence, are 0.15 and 0.2 too weak on that scale. The steps are smaller in alloys. The energy above competing phases mostly cancels these steps. A frozen 4f shell overstates the lanthanides' contraction. In our r²SCAN tests against measured cells, insulators' volumes were typically 2% too large with Pr or Nd and 1 to 2% too small with Dy to Tm, against 0.5% too large with Y, La or Lu."], "structure": {"cell": {"a": 4.24, "b": 15.873, "c": 11.066}, "sites": [["Cs", "4c", 0, 0.2571, 0.25], ["Dy", "4a", 0, 0, 0], ["Cd", "4c", 0, 0.5428, 0.25], ["Se", "4c", 0, 0.9408, 0.25], ["Se", "8f", 0, 0.3796, 0.5441]], "relaxed_in": "r²SCAN+D3", "starting_structure": "a measured one from the Crystallography Open Database", "before_relaxation": {"space_group": "Cmcm", "cell": {"a": 4.242, "b": 15.827, "c": 11.083}, "sites": [["Cs", "4c", 0, 0.2574, 0.25], ["Dy", "4a", 0, 0, 0], ["Cd", "4c", 0, 0.5417, 0.25], ["Se", "4c", 0, 0.9402, 0.25], ["Se", "8f", 0, 0.3798, 0.5453]]}}, "values": {"volume_Å3_per_atom": 31.03, "density_g_per_cm3": 5.75, "formation_energy_eV_per_atom": -1.611, "band_gap_eV": 2.68, "least_direct_gap_eV": 2.71, "magnetic_order_without_4f_moments": "none"}, "measured": ["Measured at 153 K: a = 4.242 Å, b = 15.827 Å and c = 11.083 Å (Mitchell et al., Inorganic Chemistry, 2003; COD 4313794). The relaxed volume is 0.1% larger. In the measured cell, the relaxed fractional coordinates put every atom within 0.02 Å of its measured place."], "notes_on_the_results": {"notes": ["Relaxed CsDyCdSe₃: space group Cmcm, 12 atoms in the primitive cell, 31.03 Å³ per atom, 5.75 g/cm³", "Neighbours: Cs has 8 Se (2 at 3.61 and 6 at 3.79 Å). Dy has 6 Se (4 at 2.90 and 2 at 2.92 Å) [DySe₆ octahedron, angles 86 to 94°]. Cd has 4 Se (2 at 2.59 and 2 at 2.67 Å) [CdSe₄ tetrahedron, angles 105 to 123°]. Se1 has 2 Cd at 2.67 Å, 2 Dy at 2.92 Å and 2 Cs at 3.61 Å. Se2 has 1 Cd at 2.59 Å, 2 Dy at 2.90 Å and 3 Cs at 3.79 Å. The shortest Dy–Cd distance is 3.55 Å.", "Formation energy: −1.611 eV per atom, from bcc Cs (space group Im-3m), hcp Dy (space group P6_3/mmc, with weak ferromagnetic 5d moments in r²SCAN+D3), hcp Cd (space group P6_3/mmc) and trigonal Se (space group P3_121).", "Magnetism: no moments survive from a start with parallel spins. Dy's 4f moment is left out, since its 4f electrons are held in the core.", "Band gap (r²SCAN+D3): 2.68 eV, indirect, from Γ to the zone-boundary point k = (0, 1, 0). The least direct gap is 2.71 eV, at Γ. Here k is in the reciprocal axes of the conventional cell."]}, "run_times": {"this_calculation": ["Our DFT code, r²SCAN+D3 single point, 2 runs (12 atoms): 21 s (120 k-points) and 24 s (24 k-points, spin-polarised) on 4 vCPUs (AMD EPYC).", "Our DFT code, r²SCAN+D3 relaxation (12 atoms, 24 k-points, 6 steps): 19 s on 4 vCPUs (AMD EPYC).", "Our DFT code, r²SCAN+D3 single point with band energies (12 atoms, 24 k-points, bands at 49 k-points): 7 s on 16 vCPUs (AMD EPYC).", "Our DFT code, r²SCAN+D3 single point with band energies (12 atoms, 24 k-points, bands at 8 k-points): 19 s on 4 vCPUs (AMD EPYC).", "s-dftd3, D3 dispersion energies at several volumes (12 atoms): 1 s on 4 vCPUs (Intel Xeon).", "Together these used 7.5 vCPU-minutes."]}}